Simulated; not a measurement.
{"property": "capture of carriers at a defect's level", "host": "zinc-blende GaAs", "formula": "GaAs", "space_group": "F-43m", "defect": "As on a site of Ga next to Sn on a site of Ga", "symbol": "As_Ga–Sn_Ga", "level": "(+2/+1)", "series": ["Capture at the levels of As_Ga–Sn_Ga in zinc-blende GaAs", "Capture at the (+2/+1) level of As_Ga in zinc-blende GaAs, alone and with a neighbouring defect", "Capture at the (+2/+1) level of Sn_Ga in zinc-blende GaAs, alone and with a neighbouring defect"], "method": "Every value is calculated by DFT, and not measured, in our plane-wave PAW DFT code. Each is under its method's name: the screened hybrid HSE06; DD-r²SCAN, which is r²SCAN with a share of 1/ε∞ = 0.086 of unscreened exact exchange; the middle-range hybrid HISS; or plain r²SCAN, whose gap is too narrow. The cell has 216 sites, on r²SCAN's lattice, with one mean-value k-point and smooth cutoffs centred on 300 eV (HSE06 and HISS) and 360 eV (DD-r²SCAN and r²SCAN). The defect's runs and the band edges take large frozen cores for As. Each charge's start came from a search of many sites, shapes and spins in r²SCAN and HSE06, on an earlier build. HSE06 relaxed those starts. To find two states that a downhill path joins, one charge's structure is then given the other charge and relaxed. Each method relaxed both states at those spins, and followed each along the line through the minima, with closed shells kept unpolarised. Lower electronic states were searched for at both minima's structures, and not at the other points. The points take a looser SCF tolerance than the default, which moved a test's energy by under 0.2 meV. Where the carrier leaves its orbital on the defect, the difference of the two curves is extended as a straight line. Levels have Kumagai and Oba's correction (Phys. Rev. B 89, 195205), and count from that method's own band edges. The ions beyond the cell are added, as a second vibration that a point charge displaces, to the relaxation energies, Huang–Rhys factors, light, barriers and cross-sections. Cross-sections follow Alkauskas, Yan and Van de Walle (Phys. Rev. B 90, 075202), on each method's anharmonic curves. All take HSE06's electron–phonon coupling with the bands within 26 meV of the edge, uncorrected for the cell's charge, and a point charge's Sommerfeld factor at HSE06's harmonic mean mass. That analysis is by our own code. There is no spin–orbit coupling, dispersion term, vibrational entropy or narrowing of the gap by vibrations.", "lab_check": {"result": "This kind missed most of the marks that were set before it was compared with measurements. Only its levels passed. The figures are HSE06's, mostly for Si, Ge and GaN, and no gate oxide or silicon nitride was checked.", "levels": "Passed in HSE06 and DD-r²SCAN, and missed in the other two. 55 of 57 were found, and missed by 0.13 eV on average (10% of the gap), and by up to 0.67. DD-r²SCAN's missed by 0.13, HISS's by 0.18 and r²SCAN's by 0.28. Differences within a host missed by 0.14 eV, which is 90% of their mean size, though those over 0.2 eV had the right sign in 93% of pairs. The only three in oxides (Ga₂O₃ and ZnO) were all about 0.4 eV too shallow (34 to 71% of their depth). HSE06's gaps of GaN and AlN are 8% too narrow, and the other hybrids' 5 to 16% too wide. Oxides' gaps may be further off.", "relaxation_energies": "Missed. 20 were too large by 0.17 eV on average (53% of the measured mean), as an offset and not a factor, and the other hybrids' were larger still. In GaN about 0.07 eV of that comes from how the measured ones are defined. Changes within a host were good to 28%, and those over 0.1 eV had the right sign in 96% of pairs. Ten phonon energies were 37% too low, largely as they leave out the ions beyond the cell.", "light": "Missed. All 16 energies were too low, by 0.45 eV on average (17%; DD-r²SCAN's missed by 12% and HISS's by 11%) and by up to 1.3 in ZnO, though changes over 0.2 eV within a host all had the right sign. Ten widths in GaN were within 11% on average, but their order was unreliable.", "cross_sections": "Missed badly. 30 of 44 got a value. The 16 that release under three times their relaxation energy were off by a median factor of 10, and by up to 10⁵. The other 14 were off by a median factor of about 6,000, and by up to 10¹⁰ or more, nearly all too low, as were all 7 at attractive centres.", "barriers": "Missed. The cross-sections' own had a value for only 11, which missed by 0.02 eV on average, or as much as their size. Of the 16 classical barriers on the curves, 8 were under 0.1 eV, and the rest were 0.12 to 2.3 eV. So a high barrier or a small cross-section here doesn't show that the real capture is slow."}, "known_error": "A random sample, of 69 levels of 25 defects, was repeated in HSE06 in a cell about twice as large, at one k-point. In gaps over 2 eV the levels moved by 0.3% of the gap on average, the relaxation energies by 1.5% of their mean and the barriers by 5% of theirs. In narrower gaps those were 1.3%, 7% and 27%, the last mostly in a few cases. Cross-sections typically moved under twofold, but at worst by over 10⁵ (in Ge). By the later, fuller set of those repeats, about one in nine distances between the minima, and one in seven Huang–Rhys factors, moved by 10% or more. Searching 26 crossings in all coordinates changed their barriers by about 20% of their mean, and lowered 5 by over 0.1 eV. In a small cell, VASP's HSE06 repeated 172 sums of the two relaxation energies to 0.3% of their mean in the wider gaps, and to 0.5% in the narrower. In one more it ended in another electronic state, and was 55% higher. A barrier that rests on an extended curve is rough. Searching 61 defects again, with three times the random moves, found a lower state at 7 of their 183 stable charges (4%).", "definitions": "Q is the mass-weighted distance along the straight line from the higher charge's minimum (x = 0) to the lower's (x = 1). A charge's relaxation energy is its energy at the other's structure above its own minimum. Its phonon energy is from the cell's curvature along Q about that minimum, and its Huang–Rhys factor counts the phonons in its relaxation. A barrier on the curves is the least classical energy at which the two states meet, with the carrier at its band's edge. Tunnelling or a crossing off the line can make a real activation energy far lower, and a repulsive centre's field adds to it. Marcus's is (released − λ)²/4λ, for the mean relaxation energy λ, where the two are within twofold. A capture is inverted if it releases more than the final charge's relaxation energy. Light's energies are vertical ones, between the level and that band's edge. They're given where they lie in the gap and both charges keep the carrier on the defect, and don't show that it glows. A width is at half height, for a Gaussian. It takes one vibration along the line for all those in the cell, and so is narrower than they would give wherever soft and stiff ones both take part. A cross-section is for direct capture by many phonons alone, into one final structure, and is the coefficient over √(3kT/m), with the density-of-states mass. It leaves out capture through excited or hydrogen-like states, other vibrations, Auger capture and light, so a real one can be far larger. The carrier is taken to be in its band, though many oxides trap holes by themselves. A host's atom between the sites, with an empty site beside it, has sometimes just swung aside by about 1 Å, with its bonds whole. A small v is a vacancy.", "notes_with_values_in_HSE06_unless_they_name_another_method": ["Some of these results are doubtful; see the notes after them."], "band_gap_eV": {"HSE06": 1.35, "DD-r²SCAN": 1.35, "HISS": 1.72, "r²SCAN": 0.96}, "level_above_valence_band_eV": {"HSE06": 0.57, "DD-r²SCAN": 0.55, "HISS": 0.76, "r²SCAN": 0.33}, "distance_between_the_minima_u½Å": {"HSE06": 2.22, "DD-r²SCAN": 2.02, "HISS": 2.2, "r²SCAN": 2.01}, "longest_move_of_an_atom_Å": {"HSE06": 0.11, "DD-r²SCAN": 0.1, "HISS": 0.12, "r²SCAN": 0.1}, "part_of_each_relaxation_energy_from_ions_beyond_the_cell_eV": 0.01, "states": [{"charge": 2, "net_spin_μB": 1, "structure_in_HSE06": "One As lies on a 4-fold site of Ga, with 4 As at 2.51 to 2.57 Å. One Sn lies on a 4-fold site of Ga, with 4 As at 2.59 to 2.61 Å. Those two atoms are 4.06 Å apart.", "relaxation_energy_eV": {"HSE06": 0.13, "DD-r²SCAN": 0.13, "HISS": 0.14, "r²SCAN": 0.12}, "phonon_energy_meV": {"HSE06": 14, "DD-r²SCAN": 15, "HISS": 15, "r²SCAN": 15}, "Huang_Rhys_factor": {"HSE06": 8.9, "DD-r²SCAN": 7.9, "HISS": 9.1, "r²SCAN": 7.6}}, {"charge": 1, "net_spin_μB": 0, "structure_in_HSE06": "One As lies on a 4-fold site of Ga, with 4 As at 2.53 to 2.65 Å. One Sn lies on a 4-fold site of Ga, with 4 As at 2.58 to 2.60 Å. Those two atoms are 3.99 Å apart.", "relaxation_energy_eV": {"HSE06": 0.13, "DD-r²SCAN": 0.13, "HISS": 0.15, "r²SCAN": 0.12}, "phonon_energy_meV": {"HSE06": 14, "DD-r²SCAN": 15, "HISS": 15, "r²SCAN": 15}, "Huang_Rhys_factor": {"HSE06": 8.6, "DD-r²SCAN": 7.7, "HISS": 9.0, "r²SCAN": 7.3}}], "electron_capture": {"reaction": "As_Ga–Sn_Ga(+2) + e⁻ → As_Ga–Sn_Ga(+1)", "centre": "attractive", "energy_released_eV": {"HSE06": 0.78, "DD-r²SCAN": 0.8, "HISS": 0.96, "r²SCAN": 0.63}, "barrier_on_the_curves_eV": {"HSE06": 1.1, "DD-r²SCAN": 1.13, "HISS": 1.64, "r²SCAN": 0.7}, "Marcus's_barrier_eV": {"HSE06": 0.79, "DD-r²SCAN": 0.89, "HISS": 1.13, "r²SCAN": 0.55}, "emitted_light_eV": {"HSE06": 0.65, "DD-r²SCAN": 0.67, "HISS": 0.81, "r²SCAN": 0.51}, "its_width_at_0_K_eV": {"HSE06": 0.11, "DD-r²SCAN": 0.11, "HISS": 0.12, "r²SCAN": 0.1}, "absorbed_light_that_frees_the_carrier_eV": {"HSE06": 0.92, "DD-r²SCAN": 0.93, "HISS": 1.1, "r²SCAN": 0.75}, "doubts_on_the_cross_section": "In HSE06 the capture releases over three times its relaxation energy, where one vibration gives far too little, and other routes usually take over. An attractive centre often captures much faster through its hydrogen-like states.", "direct_multiphonon_cross_section_at_300_K_cm²": {"HSE06": 3.5e-24, "DD-r²SCAN": 1.2e-24, "HISS": "under 1e-24", "r²SCAN": 8e-21}, "in_HSE06": {"coupling_eV_per_u½Å": 0.027, "coupling_taken_at": "As_Ga–Sn_Ga(+1)", "Sommerfeld_factor_at_300_K": 5.9, "coefficient_at_300_K_cm³_per_s": 1.6e-16, "cross_section_cm²": {"150 K": "under 1e-24", "450 K": 5.3e-22}, "its_activation_energy_near_300_K_eV": 0.32}}, "hole_capture": {"reaction": "As_Ga–Sn_Ga(+1) + h⁺ → As_Ga–Sn_Ga(+2)", "centre": "repulsive", "energy_released_eV": {"HSE06": 0.57, "DD-r²SCAN": 0.55, "HISS": 0.76, "r²SCAN": 0.33}, "barrier_on_the_curves_eV": {"HSE06": 0.37, "DD-r²SCAN": 0.37, "HISS": 0.77, "r²SCAN": 0.1}, "Marcus's_barrier_eV": {"HSE06": 0.35, "DD-r²SCAN": 0.34, "HISS": 0.65, "r²SCAN": 0.1}, "emitted_light_eV": {"HSE06": 0.43, "DD-r²SCAN": 0.42, "HISS": 0.62, "r²SCAN": 0.21}, "its_width_at_0_K_eV": {"HSE06": 0.11, "DD-r²SCAN": 0.11, "HISS": 0.12, "r²SCAN": 0.11}, "absorbed_light_that_frees_the_carrier_eV": {"HSE06": 0.7, "DD-r²SCAN": 0.67, "HISS": 0.91, "r²SCAN": 0.45}, "doubts_on_the_cross_section": "In HSE06 the capture releases over three times its relaxation energy, where one vibration gives far too little, and other routes usually take over. With the coupling at As_Ga–Sn_Ga(+1) instead, HSE06 gives 3.2e-23 cm².", "direct_multiphonon_cross_section_at_300_K_cm²": {"HSE06": 1.5e-21, "DD-r²SCAN": 1.4e-21, "HISS": "under 1e-24", "r²SCAN": 2.5e-18}, "in_HSE06": {"coupling_eV_per_u½Å": 0.0017, "coupling_taken_at": "As_Ga–Sn_Ga(+2)", "Sommerfeld_factor_at_300_K": 0.13, "coefficient_at_300_K_cm³_per_s": 2.2e-14, "cross_section_cm²": {"150 K": 5.7e-24, "450 K": 3.1e-20}, "its_activation_energy_near_300_K_eV": 0.21}}, "agreement_between_methods": {"the_level_lies": {"in the gap's lower half": "HSE06, DD-r²SCAN, HISS and r²SCAN"}, "the_lower_barrier_on_the_curves_is": {"the hole's": "HSE06, DD-r²SCAN, HISS and r²SCAN"}, "the_electron's_capture_is": {"inverted": "HSE06, DD-r²SCAN, HISS and r²SCAN"}, "the_hole's_capture_is": {"inverted": "HSE06, DD-r²SCAN, HISS and r²SCAN"}, "range_of_λ_among_the_hybrids_as_percent_of_its_mean": 13}, "atoms_in_HSE06": {"orbital_that_takes_the_carrier": "By Löwdin's projections at x = 0.5 and one k-point, which can make like atoms differ, it has 17% on As5 (mostly p), 15% on As1 (mostly s), 14% on As3 (mostly p), 14% on As4 (mostly p) and 8% on As2 (mostly p), and 10% on the half of the atoms that is furthest from the defect.", "bonds_and_near_distances_that_change_most_Å_from_+2_to_+1": ["As5–As1 2.566 → 2.652", "Ga3–As5 2.481 → 2.434", "Ga4–As5 2.481 → 2.434", "As3–Ga2 2.473 → 2.433", "As4–Ga1 2.473 → 2.433", "As3–As1 2.538 → 2.577"], "columns": "atom | place at x = 0, in Å from the defect's middle | move to x = 1, in Å | moments at x = 0 and 1, in μB | Bader charges likewise", "nearest_atoms": ["As1 | 0.01 1.43 -1.43 | 0.03 -0.03 0.03 | 0.08 0.00 | 0.16 0.26", "Sn1 | -0.01 -1.43 1.43 | -0.06 0.01 -0.01 | 0.01 0.00 | 0.86 0.86", "As2 | -1.45 2.87 -2.87 | 0.03 -0.01 0.01 | 0.10 0.00 | -0.58 -0.64", "As3 | 1.46 2.92 0.03 | 0.03 0.06 0.00 | 0.15 0.00 | -0.59 -0.68", "As4 | 1.46 -0.03 -2.92 | 0.03 0.00 -0.06 | 0.15 0.00 | -0.59 -0.68", "As5 | -1.60 0.02 -0.02 | -0.10 -0.04 0.04 | 0.17 0.00 | -0.58 -0.67", "As6 | -1.52 -2.92 2.92 | 0.00 -0.01 0.01 | 0.01 0.00 | -0.77 -0.78", "As7 | 1.48 -2.92 -0.08 | -0.01 0.03 -0.01 | 0.00 0.00 | -0.77 -0.78", "As8 | 1.48 0.08 2.92 | -0.01 0.01 -0.03 | 0.00 0.00 | -0.77 -0.78", "Ga1 | 2.87 1.46 -4.30 | 0.02 -0.02 -0.02 | 0.01 0.00 | 0.81 0.82", "Ga2 | 2.87 4.30 -1.46 | 0.02 0.02 0.02 | 0.01 0.00 | 0.81 0.82", "Ga3 | -2.93 -1.49 -1.49 | -0.03 -0.02 0.04 | 0.01 0.00 | 0.81 0.81", "Ga4 | -2.93 1.49 1.49 | -0.03 -0.04 0.02 | 0.01 0.00 | 0.81 0.81"]}, "curves_in_HSE06": {"columns": "x | Q in u½Å | the cell's energy in eV above its own minimum, of As_Ga–Sn_Ga(+2) | of As_Ga–Sn_Ga(+1). Brackets mark a point that the curve leaves out, as one charge's electrons are changing their state there or before it, and a dash one that wasn't obtained.", "points": ["-4.72 | -10.50 | 2.608 | (3.437)", "-3.49 | -7.76 | 1.407 | 2.148", "-2.28 | -5.07 | 0.598 | 1.178", "-1.09 | -2.42 | 0.137 | 0.495", "0.00 | 0.00 | 0.000 | 0.118", "0.25 | 0.56 | 0.007 | 0.067", "0.50 | 1.11 | 0.030 | 0.030", "0.75 | 1.67 | 0.067 | 0.008", "1.00 | 2.22 | 0.120 | 0.000", "2.08 | 4.62 | 0.525 | 0.145", "3.18 | 7.07 | 1.239 | 0.609", "4.27 | 9.51 | 2.253 | 1.405", "5.42 | 12.06 | (3.497) | 2.601"]}, "host_crystal": {"primitive_cell_Å": ["2.8340 -2.8341 0.0000", "-2.8340 0.0000 -2.8340", "2.8340 2.8341 0.0000"], "supercell_matrix": [[3, 6, 3], [3, 0, 3], [3, 0, -3]], "nearest_image_Å": 17, "means_over_directions_in_r²SCAN": {"optical_permittivity": 11.67, "static_permittivity": 13.6, "mean_longitudinal_optical_phonon_meV": 36}, "masses_of_one_band_and_valley_in_HSE06": {"electron": {"density_of_states": 0.061, "harmonic_mean": 0.061}, "hole": {"density_of_states": 0.58, "harmonic_mean": 0.13}}}, "notes_on_the_results": {"notes_with_values_in_HSE06_unless_they_name_another_method": ["In the search for starts this pair at +2 lay above its separated parts at every Fermi level, so there it isn't bound, and would last only while they can't move.", "When the lowest As_Ga–Sn_Ga(+1) was given a hole, a carrier stayed spread over the cell as it relaxed.", "In this host bonds that should be equal can come out slightly unequal. "]}, "run_times": ["HSE06 relaxation and search for lower electronic states in our DFT code, 4 runs (216 atoms): 28 to 35 s each on one H100.", "HSE06 in our DFT code: both charges' relaxations, the points of both curves, and the searches for lower electronic states (216 atoms): 246 s on one H100.", "HSE06 relaxation of the perfect supercell, and band edges in the primitive cell, in our DFT code (216 atoms): 13 s on one H200.", "HSE06 electron–phonon couplings with the band edges in our DFT code (216 atoms): 173 s on one H100.", "DD-r²SCAN in our DFT code: both charges' relaxations, the points of both curves, and the searches for lower electronic states (216 atoms): 359 s on one H100.", "DD-r²SCAN relaxation of the perfect supercell, and band edges in the primitive cell, in our DFT code (216 atoms): 17 s on one H100.", "HISS in our DFT code: both charges' relaxations, the points of both curves, and the searches for lower electronic states (216 atoms): 374 s on one H100.", "HISS relaxation of the perfect supercell, and band edges in the primitive cell, in our DFT code (216 atoms): 24 s on one H100.", "r²SCAN in our DFT code: both charges' relaxations, the points of both curves, and the searches for lower electronic states (216 atoms): 2,144 s on 32 vCPUs (Intel Xeon 6975P-C).", "r²SCAN relaxation of the perfect supercell, and band edges in the primitive cell, in our DFT code (216 atoms): 34 s on 32 vCPUs (AMD EPYC)."]}